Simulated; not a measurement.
{"step": "SiOCH3* → CH3O* + Si*", "face": "HfSi(210)", "about": "Part of a network of reactions for the thermal atomic layer deposition of HfSi on itself. The slab was cut from the crystal at rev-vdW-DF2's lattice (a = 6.878, b = 3.778, c = 5.234 Å), and is 6.0 Å thick, with its lowest 42% of atoms held and Si outermost. In rev-vdW-DF2 it had the lowest surface energy of 39 endings of 9 low-index faces that aren't polar, each in its smallest cell, at chemical potentials midway between those of the film's equilibria with its two neighbouring solids. In rev-vdW-DF2's tests of this slab with Cl, CO and an adatom, a finer k-mesh than the energies' moved an energy of adsorption by up to 0.004 eV (0.2%), a wider cell (where the site was the same) by 0.009 eV (0.5%), and more held layers by 0.07 eV (4.1%), where the percentages are of those energies' mean size.", "method": "Plane-wave PAW DFT in our DFT code. rev-vdW-DF2 made the structures and vibrations, from starts that learned potentials proposed, and r²SCAN+rVV10, optB88-vdW and RPBE are single points on those structures. optB88-vdW is close kin to rev-vdW-DF2, so their agreement shows little, and RPBE has no dispersion, so it binds large fragments too weakly. A star marks what is adsorbed. Each fragment is alone in its cell on a clean face, where a film that grows is crowded and rough. Energies are electronic, with no zero-point energy unless they say so. The slab is Hf24Si24, with its lowest 20 atoms held, in a cell of 1.07 nm² by 22.5 Å, with a dipole correction. Its k-mesh is 2×2 shifted for structures and 3×3 for energies, which are extrapolated from a Gaussian smearing of 0.2 eV. Each energy had a search for lower electronic states. rev-vdW-DF2's also tested for a magnet, and the other methods have spin only where it found one. Wavenumbers are with the slab held still, so by the reduced mass the stretch of a bond to one of its atoms is too low, by up to about half where that atom is much the lighter. Reactants and products are each at their lowest found, and apart, from runs that aren't among those timed here. Atoms count as bonded within 1.22 times the sum of their covalent radii plus 0.1 Å, and hollows of different stacking aren't told apart.", "search": "The learned potential PET-MAD began 18 scans and 40 guesses with the bonds half made, and refined the lowest, which it also tried at 24 other places. Another learned potential climbed from 32 copies of the lowest tops. DFT tried 4 of the lowest paths, and a lower one may exist. Moves between sites and conformers are taken to be faster than the step. One calculator jumped between all these structures, which is the likely cause of any warning on its trajectory's energy.", "known_errors": ["Against 15 barriers of small molecules on Ru, Rh, Ir and NiAl, derived from measurements (three are those of functionals that match molecular beams, one of them RPBE), the mean absolute error was 0.41 eV (46% of the mean size) in rev-vdW-DF2, 0.50 (55%) in r²SCAN+rVV10, 0.35 (39%) in optB88-vdW and 0.16 (18%) in RPBE. On average rev-vdW-DF2 put the 7 from the gas 0.56 eV (77%) too low, the 5 splittings on the surface 0.29 eV (31%) too low and the 3 recombinations 0.28 eV (22%) too high. In rev-vdW-DF2, 29 differences between them of over 0.2 eV (0.87 on average) were 58% off, and 86% had the right sign. So rev-vdW-DF2 missed our pass mark (0.2 eV and 25%, with differences under 50% off and 85% right in sign). RPBE met it. Trends between faces are barely tested. No measured case had a halogen, a precursor or a large ligand, or was on Mo or a silicide.", "A random 162 steps were searched again on PET-MAD alone, about three times as hard and from another seed. In rev-vdW-DF2 its top was over 0.1 eV lower (about 14% of a typical barrier) in 24, and that much higher in 11. Only 10 of the lower ones were converged saddles that lead to the products, and those were at most 0.5 eV lower.", "As a test of the program alone, VASP made r²SCAN+rVV10 single points on the same structures for 1099 steps of smaller fragments without spin. Its barriers differed from our DFT code's by a mean 0.004 eV (0.6% of their mean size), and by at most 0.03."], "outcome": "The top is a saddle that was converged on DFT's forces, with a negative curvature along its mode. DFT relaxations from its two sides gave the structures before and after it. Those could stop at 0.05 eV/Å, so either may be a shelf and no true minimum.", "top_above_the_reactants_eV": {"rev-vdW-DF2": 0.44, "r²SCAN+rVV10": 0.5, "optB88-vdW": 0.42, "RPBE": 0.33, "range": "0.17 eV, 40% of their mean size (0.08 eV without RPBE)"}, "reaction_energy_eV": {"rev-vdW-DF2": -0.24, "r²SCAN+rVV10": -0.29, "optB88-vdW": -0.21, "RPBE": -0.46, "range": "0.25 eV, 83% of their mean size (0.08 eV without RPBE)", "signs": "agree"}, "rates": {"about": "By transition-state theory, at kT/h over the highest in free energy of the top and the two sides, with no tunnelling, diffusion or count of equivalent paths. Where two fragments meet, a constant is per site, and is to be multiplied by both coverages. The adsorbate's atoms vibrate harmonically on a rigid slab, with imaginary modes and those under 50 cm⁻¹ raised to that, which understates the entropy of what is loosely bound.", "°C": [200, 300, 400], "forward": {"rev-vdW-DF2_zero_point_change_to_the_top_eV": -0.03, "rev-vdW-DF2_prefactor_over_the_top_at_300_°C_per_s": "1.6e+13", "log10_rate_constant_per_s": {"rev-vdW-DF2": [8.8, 9.6, 10.2], "r²SCAN+rVV10": [8.2, 9.1, 9.8], "optB88-vdW": [9.0, 9.8, 10.3], "RPBE": [10.0, 10.6, 11.0], "range": [1.8, 1.5, 1.2], "range_without_RPBE": [0.8, 0.7, 0.5]}}, "backward": {"rev-vdW-DF2_zero_point_change_to_the_top_eV": -0.01, "rev-vdW-DF2_prefactor_over_the_top_at_300_°C_per_s": "1.4e+12", "log10_rate_constant_per_s": {"rev-vdW-DF2": [4.9, 6.2, 7.1], "r²SCAN+rVV10": [3.8, 5.3, 6.3], "optB88-vdW": [5.5, 6.7, 7.5], "RPBE": [3.8, 5.2, 6.3], "range": [1.7, 1.5, 1.2], "range_without_RPBE": [1.7, 1.4, 1.2]}}}, "in_rev-vdW-DF2": {"apart": {"SiOCH3*": "O to 1 Hf; Si to 2 Hf and 1 Si", "CH3O*": "O to 1 Hf", "Si*": "Si to 3 Hf and 2 Si"}, "along_the_path": {"before": {"eV_against_the_top_on_the_structures_mesh": -0.31, "parting_O5–Si6_Å": 1.82, "bonded": "O to 1 Hf; Si to 2 Hf and 1 Si"}, "top": {"eV_against_the_top_on_the_structures_mesh": 0.0, "parting_O5–Si6_Å": 2.55, "bonded": "O to 1 Hf; Si to 2 Hf and 1 Si"}, "after": {"eV_against_the_top_on_the_structures_mesh": -0.38, "parting_O5–Si6_Å": 4.22, "bonded": "O to 1 Hf; Si to 2 Hf and 2 Si"}}, "at_the_top": {"bonds_to_the_slab_Å": {"O5–Hf(s)": [1.95], "Si6–Si(s)": [2.31], "Si6–Hf(s)": [2.64, 3.09]}, "own_bonds_Å": {"C1–H2": 1.1, "C1–H3": 1.1, "C1–H4": 1.1, "C1–O5": 1.41}, "bader_charge_e": -0.66, "bader_charges_e": {"C1": 0.53, "H2": 0.01, "H3": 0.02, "H4": 0.01, "O5": -1.17, "Si6": -0.07}, "work_function_eV": {"clean": 4.4, "with_it": 4.3}, "d_band_centre_of_the_bonded_atoms_when_clean_eV": 1.42, "largest_move_of_a_slab_atom_Å": 0.32, "wavenumbers_cm-1": "118i 36 89 104 147 167 215 297 406 1098 1132 1138 1417 1430 1439 2901 2967 2982", "structure_Å": "C1 0.00 0.00 3.10; H2 0.97 0.53 3.07; H3 0.05 -0.80 3.85; H4 -0.79 0.71 3.39; O5 -0.29 -0.54 1.83; Si6 -2.59 -1.61 1.53; Hf(s) -0.15 -0.65 -0.11; Hf(s) -3.40 -0.86 -0.87; Si(s) -1.67 -3.03 -0.04"}}, "run_times": ["a search for a fragment's poses with the learned potential PET-MAD (54 atoms): 225 s on 16 vCPUs (AMD EPYC).", "a search for a step's saddles with the learned potential PET-MAD (54 atoms): 205 s on 16 vCPUs (Intel Xeon).", "rev-vdW-DF2 search for a saddle and its ends in our DFT code, with the learned potential PET-MAD choosing the steps, 2 runs (54 atoms): 304 to 800 s each on 16 vCPUs (AMD EPYC).", "rev-vdW-DF2 relaxation of a slab in our DFT code (48 atoms): 69 s on 16 vCPUs (Intel Xeon).", "rev-vdW-DF2 single point on a slab in our DFT code, with a search for lower electronic states, 3 runs (48 to 54 atoms): 25 to 248 s each on 16 vCPUs (AMD EPYC, Intel Xeon).", "r²SCAN+rVV10 single point on a slab in our DFT code, with a search for lower electronic states, 2 runs (48 to 54 atoms): 90 to 164 s each on 16 vCPUs (AMD EPYC, Intel Xeon).", "optB88-vdW single point on a slab in our DFT code, with a search for lower electronic states, 2 runs (48 to 54 atoms): 45 to 50 s each on 16 vCPUs (AMD EPYC).", "RPBE single point on a slab in our DFT code, with a search for lower electronic states, 2 runs (48 to 54 atoms): 24 to 37 s each on 16 vCPUs (AMD EPYC, Intel Xeon).", "searches for saddles and their ends with a learned potential, and not DFT (54 atoms): 27 s on one shared H100.", "rev-vdW-DF2 force constants of an adsorbate by finite differences in our DFT code (54 atoms): 587 s on 16 vCPUs (AMD EPYC)."]}